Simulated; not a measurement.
{"formula": "La2Ag3Au", "space_group": "Pmm2", "property": "relaxed structure and formation energy", "method": {"name": "r²SCAN", "program": "dft", "known_error": "On alloys and other crystals with few anions or none in our tests, it missed measured formation enthalpies by 0.05 eV per atom and volumes by 1.5% on average. Its competing phases and elements may have used any of our builds. Put on one zero, their energies agreed within 0.13 meV per atom in nine of ten, but about one magnetic run in fifty ended in another state."}, "notes": ["A learned potential took the relaxation's first steps, and DFT finished it. No distortion of lower symmetry was looked for, except any that an order of spins or orbitals brings, so the crystal may be unstable against one.", "The values with spin–orbit coupling rest on a further run, with no atom moved. All the others leave it out.", "The hull is built from a list of measured and predicted phases of these elements, in the same method. Most of those were relaxed by a learned potential and then loosely by DFT, which in a few left the potential's cell as it was.", "In our tests the cohesive energies of 22 transition metals missed by 0.4 eV per atom on average, and a compound carries its elements' errors in proportion.", "The states at the Fermi level are averaged over about 0.1 eV.", "A label such as La1 counts that element's sites, in the structure's order.", "The formation energy is relative to double hcp La, fcc Ag and fcc Au.", "Our list of phases has no other structure of this formula, so none was compared."], "values": {"formation_energy_eV_per_atom": -0.458, "energy_above_hull_meV_per_atom": 26, "cohesive_energy_eV_per_atom": 3.77, "band_gap_eV": 0.0, "states_at_fermi_level_per_eV_per_atom": 0.76, "unenhanced_sommerfeld_coefficient_mJ_per_K2_per_mol_of_atoms": 1.78, "density_g_per_cm3": 8.97, "volume_Å3_per_atom": 24.63, "magnetic_order": "none", "formation_energy_with_spin_orbit_eV_per_atom": -0.467, "band_gap_with_spin_orbit_eV": 0.0, "states_at_fermi_level_with_spin_orbit_per_eV_per_atom": 0.73, "dimensions_of_bonding": 3, "is_polar": true, "nearest_neighbours_Å": {"Ag–Ag": 2.74, "Ag–Au": 2.78, "La–Au": 3.27}, "neighbours": {"La1": "4 Au at 3.29 Å, 8 Ag (2 at 3.29, 4 at 3.38 and 2 at 3.40 Å) and 2 La at 3.73 Å", "La2": "2 Au at 3.27 Å, 10 Ag (4 at 3.28, 4 at 3.37 and 2 at 3.38 Å) and 2 La at 3.73 Å", "Ag1": "1 Ag at 2.74 Å, 2 Au at 2.78 Å and 6 La (4 at 3.28 and 2 at 3.29 Å)", "Ag2": "3 Ag at 2.74 Å and 6 La (4 at 3.37 and 2 at 3.40 Å)", "Ag3": "2 Ag at 2.74 Å, 1 Au at 2.78 Å and 6 La at 3.38 Å", "Au": "3 Ag at 2.78 Å and 6 La (2 at 3.27 and 4 at 3.29 Å)"}, "shortest_distances_of_other_pairs_Å": {"Au–Au": 3.73}, "lowest_mixture_of_other_formulas": [{"formula": "La3Ag4Au2", "space_group": "P-62m", "share_of_atoms": 0.75, "formation_energy_eV_per_atom": -0.545, "structure_is_from": "our own calculations"}, {"formula": "LaAg2", "space_group": "Imma", "share_of_atoms": 0.25, "formation_energy_eV_per_atom": -0.3, "structure_is_from": "the Materials Project"}], "energy_above_that_mixture_meV_per_atom": 26}, "structure": {"cell": {"a": 3.735, "b": 4.773, "c": 8.288}, "sites": [["La", "1a", 0, 0, 0], ["La", "1b", 0, 0.5, 0.4792], ["Ag", "1c", 0.5, 0, 0.327], ["Ag", "1c", 0.5, 0, 0.6578], ["Ag", "1d", 0.5, 0.5, 0.8198], ["Au", "1d", 0.5, 0.5, 0.1547]], "relaxed_in": "r²SCAN", "before_relaxation": {"source": "a calculated one from the Alexandria database", "space_group": "Pmm2", "cell": {"a": 3.728, "b": 4.86, "c": 8.284}, "sites": [["La", "1a", 0, 0, 0], ["La", "1b", 0, 0.5, 0.4808], ["Ag", "1c", 0.5, 0, 0.3268], ["Ag", "1c", 0.5, 0, 0.6602], ["Ag", "1d", 0.5, 0.5, 0.82], ["Au", "1d", 0.5, 0.5, 0.1574]]}}, "notes_on_the_results": {"notes": ["The relaxed crystal is itself among the listed phases, one from Alexandria.", "No lower state came from starting with parallel or opposed spins."]}, "run_times": {"relaxation_and_ground_state": ["The learned potential PET-MAD, first guess at the structure, which DFT may not use (6 atoms): 11 s on 4 vCPUs (AMD EPYC).", "r²SCAN single point, 12 runs: from 8 s (6 atoms, 210 k-points, light settings) to 44 s (12 atoms, 120 k-points, spin-polarised, light settings) on 4 vCPUs (AMD EPYC), summing to 3.8 min.", "r²SCAN single point, 2 runs (12 atoms, spin-polarised, light settings): 20 s (128 k-points) and 21 s (120 k-points) on 16 vCPUs (AMD EPYC).", "r²SCAN relaxation (6 atoms, 240 k-points, 5 steps): 28 s on 4 vCPUs (AMD EPYC).", "r²SCAN relaxation (6 atoms, 630 k-points, 5 steps): 17 s on 16 vCPUs (AMD EPYC).", "r²SCAN single point with band energies (6 atoms, 288 k-points, bands at 275 k-points): 13 s on 16 vCPUs (AMD EPYC).", "r²SCAN single point with density of states (6 atoms, 128 k-points, 1,024-point k-mesh for the density of states): 24 s on 4 vCPUs (AMD EPYC).", "r²SCAN+SOC single point with density of states (6 atoms, 128 k-points, 1,024-point k-mesh for the density of states): 32 s on 16 vCPUs (AMD EPYC).", "Together these used 47 vCPU-minutes."]}}